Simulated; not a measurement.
{"capacitor": "A film of wurtzite AlN (0001), 8 cation planes thick, at the polar bulk's lattice, between Al-ended NiAl(001) electrodes", "model": "It's a periodic stack at 0 K, which starts as one domain with abrupt, coherent interfaces, though the search may move their outermost anions. One slab of the electrode joins the film's top to the next image's bottom, which shorts the capacitor. The cell's area is 58.3 Å², each plane has 7 of the film's cations, and the electrodes are strained onto it. Unless a change is named, the film starts stoichiometric, in whole bilayers. Polarisation is counted from the flat, layered form's, so it points to the metal-polar face.", "method": "Plane-wave PAW DFT in VASP 6.6.1 at 520 eV, with 3 irreducible k-points, Gaussian smearing of 0.15 eV and no spin. For each face the learned potential PET-MAD proposed structures, from a basin-hopping search of the registry and the outermost atoms' places, at one orientation of the electrode. Where it found several low ones, they were ranked by three DFT steps each, in a film of 6 cation planes whose middle was held as in the bulk. The whole stack's atoms and its third cell vector were then relaxed in r²SCAN+rVV10, with PET-MAD proposing the steps. Every other method is a single point on that structure. A barrier is the distance from the Fermi level to the film's band edge, extrapolated to its outermost cations along the straight line of the electrostatic potential at its middle's atoms, whose slope is the field. In a polar (001) fluorite that line is fitted with a tail from each face, which falls to 31% a plane, so its field is the one that the middle would have without the faces' distortions. r²SCAN+rVV10's edges are those of a crystal that repeats the film's middle, on a Γ-centred mesh and without spin–orbit coupling. Each other method's edges are those, moved by its difference from r²SCAN+rVV10 in the bulk. r²SCAN+rVV10, PBEsol, LDA and RPBE, whose gaps are too small, are each self-consistent in the whole stack. The values with HSE06's edges keep r²SCAN+rVV10's potential and Fermi level in the stack. The polarisation is the Berry phase of the crystal that repeats the middle, and the displacement field adds the electrons' response to the film's field, by PBEsol's optical permittivity. A layer's offset is null where it lacks a fifth or more of the bulk's anions. A contact is a pair within 1.2 times the sum of its covalent radii, and isn't a bond where anions lie between two metals.", "known_errors": "These ideal interfaces miss our marks against measured ones, which are rough, oxidised and full of defects. Our 52 barriers with HSE06's edges are a mean of 0.6 eV (28%) off, counting three that we couldn't calculate as wholly wrong, and their changes between electrodes 0.47 eV (94%), with 71% of signs right. In GaN the Fermi level always came out too near the valence band, by up to 1.2 eV. In our own tests, HSE06 in the whole stack differed from its edges alone by a mean of 0.15 eV, and by up to 0.7 (25%). An electrode twice as thick moved two stacks' barriers by up to 0.07 eV (3%), and Quantum ESPRESSO matched VASP's PBEsol barriers to a mean of 0.01 eV (under 1%). The barriers' changes on switching also miss our mark. Eight are a mean of 0.7 eV (130%) from measured ones, which is worse than guessing no change. SrRuO₃'s screening length on BaTiO₃ is 2.1 and 3.4 times two measured ones. An electrode twice as thick moved two stacks' changes by 0.05 eV (14 and 10%). Faces of nearly the same energy can have very different barriers, and the search can miss a lower one. Between HfO₂, Hf₀.₅Zr₀.₅O₂ and ZrO₂ on one electrode, beyond the usual shift between those films, 30% of the barriers differed by over 0.25 eV (14% of their mean), and the worst by 2.5 eV, which can reverse the change on switching. So such a difference may come from the face that was found, and not from the film or electrode.", "numerical_checks": "The relaxation took 4 DFT points, and left a largest force of 0.027 eV/Å. A single point with spin ended with no moment over 0.05 µB. A finer k-mesh moves PBEsol's barriers by up to 0.057 eV (1.3% of its gap), and the voltage across the film from 0.856 to 0.852 V (by 0%).", "doubts": ["The electrode is strained by up to 6.0%."], "the_film's_bulk": {"lattice": "stress-free", "atoms_in_its_cell": 4, "that_cell's_r²SCAN+rVV10_edges_A": [3.101, 3.101, 4.968], "angles_deg": [90.0, 90.0, 120.0], "gaps_eV": {"r²SCAN+rVV10": 4.93, "PBEsol": 4.22, "LDA": 4.32, "RPBE": 4.34, "TASK": 6.01, "HSE06": 5.67}, "the_polar_phase's_r²SCAN+rVV10_polarisation_across_the_film_uC_per_cm2": 135.2, "its_PBEsol_optical_permittivity": 4.7}, "the_electrodes": {"crystal": "CsCl-type NiAl", "face": "Al-ended NiAl(001)", "r²SCAN+rVV10_bulk_a_b_c_A": [2.857, 2.857, 2.857], "principal_strains_to_fit_the_film_percent": [-5.0, -6.0], "atomic_planes": 7, "atoms_in_its_first_plane": {"Al": 8}}, "on_switching": {"about": "The downward state is the upward one inverted. Each polarity has its own lowest interfaces, so these include any change in their bonding or registry, which a real electrode may not follow. The effective screening length is ε₀ times the barrier's change over the displacement field's, and is negative where that bonding outweighs the imperfect screening.", "either_electrode": {"electron_barrier_with_the_polarisation_pointing_away_less_towards_it_eV": {"r²SCAN+rVV10": -0.95, "PBEsol": -0.86, "LDA": -0.85, "RPBE": -0.88, "the_methods_agree_in_sign": "yes", "PBEsol_on_a_finer_k-mesh": -0.85}, "r²SCAN+rVV10_effective_screening_length_A": -0.03}}, "polarised_upwards": {"outcome": "It stays polar, with 102% of the bulk's polarisation across its middle.", "between_the_outermost_cation_planes_A": 17.45, "barriers_at_the_bottom_and_top_eV": {"HSE06's edges on r²SCAN+rVV10's line-up": {"for_electrons": [1.95, 2.9], "for_holes": [3.75, 2.79]}, "r²SCAN+rVV10": {"for_electrons": [1.86, 2.81], "for_holes": [3.1, 2.14]}, "PBEsol": {"for_electrons": [1.45, 2.31], "for_holes": [2.8, 1.94]}, "LDA": {"for_electrons": [1.53, 2.38], "for_holes": [2.82, 1.97]}, "RPBE": {"for_electrons": [1.54, 2.42], "for_holes": [2.82, 1.95]}, "PBEsol_on_a_finer_k-mesh": {"for_electrons": [1.51, 2.36], "for_holes": [2.74, 1.89]}}, "upward_field_in_the_film_MV_per_cm": {"r²SCAN+rVV10": 5.5, "PBEsol": 4.9, "LDA": 4.9, "RPBE": 5.0}, "r²SCAN+rVV10_in_the_middle": {"upward_polarisation_of_its_structure_at_no_field_uC_per_cm2": 137.6, "upward_displacement_field_uC_per_cm2": 139.9, "strain_across_the_film_percent": 0.2}, "r²SCAN+rVV10_cation_planes_from_the_bottom": {"height_A": [0.0, 2.49, 4.98, 7.47, 9.96, 12.44, 14.93, 17.45], "cations'_offset_above_their_layer's_anions_A": [0.61, 0.6, 0.6, 0.6, 0.6, 0.6, 0.6, 0.63], "that_offset_in_the_bulk_A": [0.59, 0.59, 0.59, 0.59, 0.59, 0.59, 0.59, 0.59], "states_at_the_Fermi_level_per_eV_and_cation": [0.0048, 0.00044, 3.9e-05, 9e-06, 5.3e-05, 0.00024, 0.0054, 0.033], "cations'_mean_Bader_charge_e": [2.39, 2.4, 2.4, 2.4, 2.4, 2.4, 2.39, 2.13]}, "r²SCAN+rVV10_interfaces": {"bottom": {"outermost_cations_to_the_electrode's_first_plane_A": 2.55, "that_plane's_buckling_A": 0.24, "outermost_non-metals'_heights_beyond_those_cations_A": {"N": [0.56, 0.57, 0.6, 0.6, 0.61, 0.61, 0.74]}, "contacts_from_the_film_to_the_electrode": [{"pair": "N–Al", "per_nm2": 10.3, "shortest_and_mean_A": [1.93, 1.96]}, {"pair": "Al–Al", "per_nm2": 6.9, "shortest_and_mean_A": [2.84, 2.85]}], "Bader_charge_of_the_electrode's_nearer_half_e_per_nm2": 7.21, "outermost_non-metals'_mean_Bader_charges_e": {"N": -2.41}, "search": "Of 192 structures relaxed on PET-MAD, no other was distinct and low enough to try in DFT."}, "top": {"outermost_cations_to_the_electrode's_first_plane_A": 2.64, "that_plane's_buckling_A": 0.08, "outermost_non-metals'_heights_beyond_those_cations_A": {"N": [-0.65, -0.65, -0.64, -0.63, -0.62, -0.61, -0.61]}, "contacts_from_the_film_to_the_electrode": [{"pair": "Al–Al", "per_nm2": 12.0, "shortest_and_mean_A": [2.68, 2.76]}], "Bader_charge_of_the_electrode's_nearer_half_e_per_nm2": -3.65, "outermost_non-metals'_mean_Bader_charges_e": {"N": -2.41}, "search": "PET-MAD relaxed 192 structures, and DFT tried 2. In J/m² over the chosen one they had 0.00, 0.10 in r²SCAN+rVV10, roughly, and 0.00, 0.29 on PET-MAD."}}, "r²SCAN+rVV10_structure": {"formula": "N56Al88Ni24", "cell_A": [[0.0, 5.371, 0.0], [-10.852, 2.685, 0.0], [-1.291, 0.195, 31.943]], "only_these_atoms_are_printed": "those from 0.7 Å inside the outermost cations' planes to 3.7 Å outside", "atoms_x_y_z_A": "Al -4.94 3.64 -2.71; Al -7.45 3.64 -2.71; Al -4.78 6.31 -2.53; Al -7.61 6.31 -2.53; Al -10.06 3.63 -2.50; Al -2.34 3.63 -2.49; Al -1.96 0.94 -2.48; Al -10.44 6.32 -2.47; N -6.19 3.57 -0.74; N -9.37 3.57 -0.61; N -3.02 3.57 -0.61; N -7.73 6.24 -0.60; N -4.66 6.24 -0.60; N -1.59 0.88 -0.57; N -10.80 6.25 -0.56; Al -7.76 2.66 -0.04; Al -4.62 2.66 -0.04; Al -6.19 5.34 -0.03; Al -9.28 5.35 0.02; Al -3.11 5.34 0.02; Al -0.03 5.34 0.04; Al -1.50 2.66 0.04; N -7.74 2.68 16.80; N -4.65 2.68 16.80; N -1.55 2.68 16.81; N -10.83 2.68 16.82; N -9.30 5.37 16.83; N -6.19 5.37 16.84; N -3.08 5.37 16.84; Al -9.28 3.57 17.45; Al -6.19 3.56 17.45; Al -7.75 6.28 17.45; Al -1.53 0.90 17.45; Al -3.10 3.57 17.45; Al -4.64 6.28 17.45; Al -0.01 3.58 17.45; Al -6.12 6.55 20.04; Al -3.43 1.18 20.06; Al -8.82 6.54 20.06; Al -0.72 1.15 20.09; Al -0.69 3.83 20.10; Al -8.85 3.82 20.11; Al -3.41 3.82 20.12; Al -6.13 3.81 20.12"}}, "run_times": ["r²SCAN+rVV10 relaxation of the film's bulk crystal in VASP (4 atoms): 126 s on 32 vCPUs (AMD EPYC).", "r²SCAN+rVV10, PBEsol, LDA, RPBE, TASK band edges of the film's bulk crystal in VASP (4 atoms): 22 s on 32 vCPUs (AMD EPYC).", "HSE06 band edges of the film's bulk crystal in VASP (4 atoms): 49 s on 32 vCPUs (AMD EPYC).", "r²SCAN+rVV10 Berry phases and PBEsol optical permittivity of the film's bulk crystal in VASP (4 atoms): 206 s on 32 vCPUs (Intel Xeon).", "r²SCAN+rVV10 relaxation of an electrode's bulk crystal in VASP (2 atoms): 205 s on 16 vCPUs (AMD EPYC).", "search for an interface's structure with the learned potential PET-MAD, 2 runs (112 atoms): 470 to 650 s each on 32 vCPUs (AMD EPYC).", "first relaxation of a capacitor with the learned potential PET-MAD, 3 runs (140 to 168 atoms): 10 to 16 s each on 8 vCPUs (AMD EPYC, Intel Xeon).", "r²SCAN+rVV10 relaxation of a capacitor in VASP, with steps from PET-MAD, 3 runs (140 to 168 atoms): 973 to 1,635 s each on 32 vCPUs (AMD EPYC, Intel Xeon).", "r²SCAN+rVV10 single point of a capacitor in VASP, with Bader charges by critic2 (168 atoms): 906 s on 32 vCPUs (AMD EPYC).", "PBEsol, LDA, RPBE single points of a capacitor in VASP (168 atoms): 743 s on 32 vCPUs (Intel Xeon).", "PBEsol single point of a capacitor in VASP (168 atoms): 888 s on 32 vCPUs (AMD EPYC).", "r²SCAN+rVV10 single point of a capacitor with spin in VASP (168 atoms): 3,020 s on 32 vCPUs (AMD EPYC).", "single points of a capacitor in VASP, with no result: 1,085 s on 32 vCPUs (Intel Xeon).", "r²SCAN+rVV10 band edges and Berry phase of a crystal that repeats the film's middle in VASP (4 atoms): 45 s on 32 vCPUs (AMD EPYC)."]}